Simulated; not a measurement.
{"formula": "Ca13Nb3Si8O36", "space_group": "P1", "property": "magnetic ground state among collinear orders", "method": {"name": "r²SCAN", "program": "dft", "known_error": "On insulators without a U in our tests, it told rightly whether a magnet has a net moment or is an antiferromagnet in 124 of 135, missed measured ordered moments by 0.4 μB on average, and gave an order to 9 of 22 that really have none. Its competing phases and elements may have used any of our builds. Put on one zero, their energies agreed within 0.13 meV per atom in nine of ten, but about one magnetic run in fifty ended in another state."}, "notes": ["The moments are spins alone, and a site's is that within a sphere whose radius is about 0.4 of its atom's shortest bond. That holds only a third to three quarters of a 4d or 5d ion's spin.", "A label such as Nb1 counts that element's sites, in the structure's order."], "caution": "Some of these results are doubtful; see the notes after them.", "structure": {"cell": {"a": 7.306, "b": 10.432, "c": 10.824, "alpha": 89.8, "beta": 70.73, "gamma": 89.8}, "sites": [["Ca", "1a", 0, 0, 0], ["Ca", "1a", -0.0018, 0.3092, 0.4978], ["Ca", "1a", 0.1333, 0.5187, 0.7359], ["Ca", "1a", 0.2931, 0.018, 0.4012], ["Ca", "1a", 0.3126, 0.2794, 0.8824], ["Ca", "1a", 0.4256, 0.8043, 0.641], ["Ca", "1a", 0.4436, 0.5006, 0.1321], ["Ca", "1a", 0.4965, 0.3196, 0.5091], ["Ca", "1a", 0.4978, -0.0001, 0.0084], ["Ca", "1a", 0.6137, 0.5275, 0.7614], ["Ca", "1a", 0.6419, 0.7834, 0.2421], ["Ca", "1a", 0.9298, 0.4883, 0.1496], ["Ca", "1a", 0.9286, 0.8051, 0.6408], ["Nb", "1a", 0.1225, 0.7888, 0.2523], ["Nb", "1a", 0.8134, 0.0135, 0.3852], ["Nb", "1a", 0.8173, 0.2922, 0.8795], ["Si", "1a", 0.1961, 0.0949, 0.6812], ["Si", "1a", 0.1973, 0.2097, 0.1885], ["Si", "1a", 0.3031, 0.7265, 0.9487], ["Si", "1a", 0.3052, 0.5934, 0.4417], ["Si", "1a", 0.626, 0.22, 0.1957], ["Si", "1a", 0.6253, 0.0736, 0.6994], ["Si", "1a", 0.7377, 0.7104, 0.9608], ["Si", "1a", 0.74, 0.5941, 0.449], ["O", "1a", 0.0008, 0.9033, 0.4271], ["O", "1a", 0.039, 0.1462, 0.816], ["O", "1a", 0.0415, 0.1512, 0.3219], ["O", "1a", 0.1589, 0.6671, 0.087], ["O", "1a", 0.1732, 0.9476, 0.6461], ["O", "1a", 0.1792, 0.3614, 0.1708], ["O", "1a", 0.2013, 0.6813, 0.5669], ["O", "1a", 0.215, 0.1326, 0.0562], ["O", "1a", 0.2227, 0.18, 0.551], ["O", "1a", 0.2535, 0.4454, 0.4746], ["O", "1a", 0.2801, 0.8791, 0.9456], ["O", "1a", 0.284, 0.6411, 0.3038], ["O", "1a", 0.3069, 0.659, 0.815], ["O", "1a", 0.3528, 0.885, 0.2183], ["O", "1a", 0.4002, 0.1731, 0.2197], ["O", "1a", 0.4, 0.1121, 0.714], ["O", "1a", 0.4075, 0.4016, 0.7076], ["O", "1a", 0.5154, 0.6795, 0.9586], ["O", "1a", 0.5405, 0.6178, 0.4106], ["O", "1a", 0.5785, 0.3806, 0.9432], ["O", "1a", 0.5835, 0.9182, 0.4348], ["O", "1a", 0.6391, 0.3709, 0.2113], ["O", "1a", 0.6475, 0.1464, 0.8257], ["O", "1a", 0.6485, 0.9224, 0.708], ["O", "1a", 0.6663, 0.1457, 0.3171], ["O", "1a", 0.7121, 0.6665, 0.5848], ["O", "1a", 0.7341, 0.6257, 0.0879], ["O", "1a", 0.7476, 0.1605, 0.0535], ["O", "1a", 0.7515, 0.8598, 0.9987], ["O", "1a", 0.7567, 0.1285, 0.5544], ["O", "1a", 0.7833, 0.4435, 0.45], ["O", "1a", 0.8726, 0.6637, 0.8191], ["O", "1a", 0.8861, 0.372, 0.7166], ["O", "1a", 0.8895, 0.6664, 0.3215], ["O", "1a", 0.9149, 0.9206, 0.2183], ["O", "1a", 0.9924, 0.3846, 0.9381]], "relaxed_in": "r²SCAN", "starting_structure": "a calculated one from the Materials Project"}, "values": {"magnetic_order": "ferromagnetic", "kind_of_order_is_decided_in_this_method": false, "net_moment_μB_per_formula_unit": 1.0, "magnetisation_T": 0.015, "site_moments_μB": {"Nb1": 0.41}}, "ground_state": {"method": "r²SCAN", "program": "dft", "energy_above_hull_meV_per_atom": 12}, "notes_on_the_results": {"notes": ["The magnetic order is undecided, since the lowest states are too close to rank with confidence. One of them has opposed spins and no net moment, and the values are for another. The spins lie 7.3 Å or more apart and hardly couple, so they would be paramagnetic at all but the lowest temperatures.", "This is the lowest state found from nine collinear starts. With the full k-points, and relaxed only where that promised a gain, the best other state, in which the share of Nb1–Nb1 pairs that are opposed is all at 7.31 Å, none at 10.43 Å and none at 10.82 Å, lies within 0.1 meV per magnetic atom of it. The atoms that count as magnetic here are 1/3 of the Nb.", "Without a U, the gap in r²SCAN of a compound with moments on an open d shell can be several times too narrow."]}}